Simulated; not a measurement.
{"formula": "CeGdH2Br4", "space_group": "P-6m2", "property": "effective masses", "method": {"name": "r²SCAN+rVV10 without spin–orbit coupling or phonons, as the bare bands' conductivity masses, averaged over each edge's carriers at 300 K", "program": "The DFT code and BoltzTraP2 26.3.1"}, "notes": ["A carrier's mass is the harmonic mean over directions.", "The distance to the next band is the least at one k-point, among the states within 0.1 eV of the edge.", "The masses are averaged over magnetic domains.", "A density-of-states mass is that of one band with both spins which would hold as many carriers.", "Spin–orbit coupling on its heavy atoms can change the masses markedly.", "The moments are held in their order, which a real crystal may have lost at 300 K. Another order, even of nearly the same energy, can halve or double a heavy mass.", "Values are capped at 50 mₑ. A heavier mass is only rough, and the interpolation's noise can make it far too light.", "Coordinates of k are in the reciprocal axes of the conventional cell.", "The remaining notes are on the crystal's structure and ground state.", "r²SCAN leaves the 4f electron of trivalent Ce at the Fermi level, which can make an insulator a metal. A partly filled 4f shell has several states in r²SCAN, and a calculation can end in one that is up to 0.1 eV per atom above the lowest.", "Beside the open 4f shell of trivalent Ce, Eu or Yb, the gap in r²SCAN+rVV10 usually opens at the 4f levels, and was 4 to 8 times too narrow in our tests on five oxides.", "r²SCAN+rVV10 can choose the wrong magnetic order, or give one to a crystal that really has none."], "caution": "Some of these results are doubtful; see the notes after them.", "structure": {"cell": {"a": 3.947, "c": 13.972}, "sites": [["Ce", "1a", 0, 0, 0], ["Gd", "1b", 0, 0, 0.5], ["H", "1c", "1/3", "2/3", 0], ["H", "1f", "2/3", "1/3", 0.5], ["Br", "2h", "1/3", "2/3", 0.3647], ["Br", "2i", "2/3", "1/3", 0.1413]], "relaxed_in": "r²SCAN+rVV10", "starting_structure": "a calculated one from the Open Quantum Materials Database"}, "values": {"electron_mass_mₑ": 41, "electron_masses_by_direction_mₑ": {"in the ab plane": 28, "along c": "over 50"}, "electron_density_of_states_mass_mₑ": 14, "effective_density_of_conduction_states_at_300_K_per_cm3": 1.3e+21, "conduction_bottom_at": "near k = (0.27, 0.27, 0)", "distance_to_the_next_conduction_band_of_its_spin_eV": 0.09, "distance_to_the_conduction_bottom_of_the_other_spin_eV": 0.81, "hole_mass_mₑ": 23, "hole_masses_by_direction_mₑ": {"in the ab plane": 15, "along c": "over 50"}, "hole_density_of_states_mass_mₑ": 10, "effective_density_of_valence_states_at_300_K_per_cm3": 8.4e+20, "valence_top_at": "A", "distance_to_the_next_valence_band_of_its_spin_eV": 2.14, "distance_to_the_valence_top_of_the_other_spin_eV": 1.82}, "ground_state": {"method": "r²SCAN+rVV10", "program": "dft", "energy_above_hull_meV_per_atom": 7, "magnetic_order": "ferrimagnetic", "kind_of_order_is_decided_in_this_method": false}, "notes_on_the_results": {"notes": ["Electrons, whose edge lies at a point near k = (0.27, 0.27, 0): 27.5 mₑ in the ab plane and over 100000 along c, with a harmonic mean of 41.2. Their density-of-states mass, that of one band with both spins which would hold as many carriers as all their valleys do, is 13.8 mₑ. At the edge's own wavevector, the next band of its spin lies 0.19 eV higher. Among the states within 0.1 eV of the edge, that vertical distance falls to about 0.09 eV. The other spin's edge lies about 0.81 eV higher.", "Holes, whose edge lies at A: 15.0 mₑ in the ab plane and 76000 along c, with a harmonic mean of 22.5. Their density-of-states mass, that of one band with both spins which would hold as many carriers as all their valleys do, is 10.4 mₑ. At the edge's own wavevector, the next band of its spin lies 2.24 eV lower. Among the states within 0.1 eV of the edge, that vertical distance falls to about 2.14 eV. The other spin's edge lies about 1.82 eV lower.", "HSE06 puts the conduction bottom at A, so the electrons' masses may differ from these.", "The gap of these bands, 0.79 eV, is well under HSE06's, 3.87, so their edges may be other states than the real ones, or have other shapes.", "The conduction band may be cerium's 4f, which r²SCAN misplaces.", "The remaining notes are on the crystal's structure and ground state.", "The magnetic order is undecided, since the lowest states are too close to rank with confidence.", "A distortion to a lower symmetry strains the crystal by up to 0.2% and shifts atoms by up to 0.01 Å, which is averaged out in the structure that is given."], "on_the_method": {"known_error": "We have no test on magnets or on bands as narrow as its electrons' and holes', whose masses depend strongly on the functional, and whose real carriers often hop as small polarons."}}, "run_times": {"this_property": ["r²SCAN+rVV10 single point with band energies, 4 runs (8 atoms, 192 k-points, spin-polarised): from 39 s (bands at 40 k-points) to 86 s (bands at 320 k-points) on 16 vCPUs, summing to 4.2 min.", "BoltzTraP2, band interpolation and Boltzmann transport (8 atoms, 4 bands, 68 irreducible k-points): 5 s on 4 vCPUs (AMD EPYC).", "Together these used 68 vCPU-minutes."]}}